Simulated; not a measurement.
{"formula": "La2O3", "space_group": "P-3m1", "property": "a dopant's or impurity's charge states, levels and formation energy", "of": {"defect": "interstitial K"}, "series": ["Guests between the atoms in La2O3 (P-3m1)", "K between the atoms in different crystals"], "results": {"r²SCAN": {"method": {"name": "r²SCAN supercell at one k-point, searched from several starting structures in PBEsol, corrected for its size, and set against HSE06's band edges, with the energies of the states that are stable or nearly so from a larger supercell of 120 atoms", "program": "VASP 6.6.1 for the supercells and the alignment of the band edges, and our DFT code for the host's permittivities, gap in HSE06 and competing phases, with our own scripts for the search, the relaxations and the size correction", "known_error": "As it's run here, against 10 measured levels of interstitials (all in Si or Ge), this method was 0.08 eV off on average, or 7% of the gap (18% at worst), where guessing mid-gap is 27% off. Any that it didn't find in the gap (2) count as at its edge. That passed our mark. The tests of the method as it's run here weren't blind: the calculation, and our rules for which values count, were refined after results on those cases had been seen, though nothing was fitted to them. Formation energies were checked only for 8 interstitial 3d metals in Si, and were 0.43 eV (16%) from measured ones on average, and mostly too low.", "formation_energies": "They are VASP's, all raised by 0.01 eV, which is our DFT code's difference from it on single points at a charge of +1, each with its own elements. That is because VASP's PAW files here are lighter."}, "values": {"host_band_gap_in_HSE06_eV": 5.28, "stable_charges": [1, 0], "further_charges_may_be_stable": true, "transition_levels": [{"charges": "+1/0", "above_valence_band_eV": 4.96, "below_conduction_band_eV": 0.32}], "formation_energy_with_fermi_level_at_valence_band_top_eV": {"+1": -0.53, "0": 4.43}, "formation_energy_with_fermi_level_in_mid_gap_eV": 2.11, "growth_for_these_energies": {"favours_the_defect": "most", "chemical_potentials_from_elements_at_0_K_eV": {"K": 0.0}, "in_equilibrium_with": ["elemental K"]}, "unpaired_electrons": {"+1": 0, "0": 1}, "capture_of_a_carrier": {"charge_before": 0, "captures": "hole", "zero_phonon_line_eV": 4.96, "relaxation_energy_eV": 0.73, "mean_phonon_energy_meV": 50, "huang_rhys_factor": 14.5, "classical_barrier_to_nonradiative_capture_eV": 6.15, "emission_peak_if_radiative_eV": 4.24, "emission_width_at_300_K_eV": 0.52}}, "bader_charges": {"method": "Bader's partition of r²SCAN's density in our DFT code, on VASP's structures and spins, in units of e. They are usually much smaller than formal charges.", "doubt": "For this defect, or for many in silicon, our DFT code warned of the partition, or left some electrons in basins without a nucleus. So all these charges may be far off.", "by_the_cell's_charge": {"+1": {"guest": 0.73, "nearest_neighbours": [{"element": "La", "count": 6, "mean_charge": 2.08, "in_the_perfect_crystal": 2.09}, {"element": "O", "count": 6, "mean_charge": -1.38, "in_the_perfect_crystal": -1.37}]}, "0": {"guest": 0.73, "nearest_neighbours": [{"element": "La", "count": 6, "mean_charge": 2.07, "in_the_perfect_crystal": 2.09}, {"element": "O", "count": 7, "mean_charge": -1.39, "in_the_perfect_crystal": -1.38}]}}}, "second_code": {"method": "Our DFT code repeated the stable states in r²SCAN as single points on VASP's structures and spins, with its own PAW files and its own energies of the elements. It then searched each for a lower electronic state, with the spin free and the atoms held. The structures, the band edges, any change in a larger supercell and any hydrogen-like estimate are taken from the first calculation, so those aren't checked.", "levels_above_valence_band": {"(+1/0)": {"VASP_eV": 4.96, "dft_eV": 4.96, "difference_as_percent_of_the_gap": -0.2}}, "formation_energy_from_the_elements_in_mid_gap": {"VASP_eV": 2.09, "dft_eV": 2.11, "difference_as_percent": 0.7}, "search_by_charge": {"+1": "It found no state more than 0.05 eV lower.", "0": "It found no state more than 0.05 eV lower."}}}, "HSE06": {"method": {"name": "HSE06 supercell at one k-point, with the atoms relaxed from where r²SCAN left them after a search in PBEsol, and corrected for its size, with r²SCAN's changes of energy in a larger supercell of 120 atoms", "program": "Our DFT code, after the semilocal runs in VASP 6.6.1, with our own scripts for the search, the relaxations and the size correction", "known_error": "As it's run here, against 9 measured levels of interstitials (all in Si or Ge), this method was 0.13 eV off on average, or 12% of the gap (28% at worst), where guessing mid-gap is 26% off. Any that it didn't find in the gap (2) count as at its edge. That missed our pass mark, since it lacked over a fifth of the levels. It gave no value for 1 more. The tests of the method as it's run here weren't blind: the calculation, and our rules for which values count, were refined after results on those cases had been seen, though nothing was fitted to them."}, "values": {"host_band_gap_eV": 5.23, "stable_charges": null, "transition_levels": null}}, "DD-RSH-CAM": {"method": {"name": "DD-RSH-CAM supercell at one k-point, with the atoms relaxed from where r²SCAN left them after a search in PBEsol, and corrected for its size, with r²SCAN's changes of energy in a larger supercell of 120 atoms", "program": "Our DFT code, after the semilocal runs in VASP 6.6.1, with our own scripts for the search, the relaxations and the size correction", "known_error": "As it's run here, against 9 measured levels of interstitials (all in Si or Ge), this method was 0.23 eV off on average, or 20% of the gap (54% at worst), and mostly too high, where guessing mid-gap is 26% off. Any that it didn't find in the gap (2) count as at its edge. That missed our pass mark, since it lacked over a fifth of the levels. It gave no value for 1 more. The tests of the method as it's run here weren't blind: the calculation, and our rules for which values count, were refined after results on those cases had been seen, though nothing was fitted to them."}, "values": {"host_band_gap_eV": 6.23, "stable_charges": null, "transition_levels": null}}}, "agreement": "This defect has settled charges or levels only in r²SCAN, so no other functional confirms them.", "formation_energy_from_the_elements_in_mid_gap": {"about": "The guest comes from its element at 0 K, and any atom that it replaces returns to its own, so no compound limits their chemical potentials. The Fermi level is in the middle of HSE06's gap, and each method has its own lowest charge there. The elements have r²SCAN's structures and magnetic orders in each method, but for weak moments and moves worth under 0.05 eV, and any change that r²SCAN found in a larger supercell is added in each. Unless it's noted otherwise, the r²SCAN and rev-vdW-DF2 values are VASP's, shifted by our DFT code's difference from it on single points in r²SCAN. The HSE06 value comes from the same code and supercells as its levels, with no dispersion forces. The rev-vdW-DF2 value comes from single points in VASP on r²SCAN's structures and spins, at each charge within 0.5 eV of the lowest in r²SCAN. HSE06's and rev-vdW-DF2's formation energies haven't been checked against measurements.", "r²SCAN": {"program": "VASP, shifted towards our DFT code", "charge": 1, "energy_eV": 2.11}, "HSE06": {"no_value": "It isn't settled in this method."}, "rev-vdW-DF2": {"program": "VASP, shifted towards our DFT code", "charge": 1, "energy_eV": 2.12}, "agreement": {"on_the_sign": "they agree", "spread_eV": 0.01, "spread_as_percent_of_the_mean_size": 0}}, "explaining_quantities": {"about": "These are for the first supercell, and the charges that came out stable, except those whose energy is only an estimate. Each functional relaxes from the last one's structure, and stops once it's predicted to gain under 8 meV more (16 in r²SCAN, after its first step), so distances may be a few hundredths of an Å off its own minimum, or still the last one's. One k-point can split bonds that should be equal, by as much as 6% for a soft centre in a narrow gap, and so a splitting of that size doesn't show a real distortion. A guest's move off its site may be false too. Orbitals are Kohn–Sham ones at the supercell's one k-point, which misses the band edges, and count from that functional's own valence-band top with no correction for the cell's charge, so they aren't transition levels. The nearest atoms needn't all be bonded.", "host_band_edges_on_r²SCAN's_structure_with_the_mean_potentials_aligned": {"r²SCAN": {"valence_band_top_eV": 0.0, "conduction_band_bottom_eV": 4.24}, "HSE06": {"valence_band_top_eV": -0.69, "conduction_band_bottom_eV": 4.59}}, "host_static_permittivity_in_r²SCAN_principal_values": [26.0, 26.0, 26.7], "r²SCAN": {"moments_and_shares": "within VASP's atomic spheres", "by_charge": {"+1": {"no_atom_moved_in_this_functional": true, "nearest_atoms_Å": {"O": [2.48, 2.48, 2.48, 2.49, 2.49, 2.49], "La": [2.92, 2.92, 2.93, 2.93, 2.93, 2.93]}, "largest_move_of_a_host_atom_Å": 0.18, "the_cell's_moment_μB": 0, "highest_filled_orbital": {"eV": -0.09, "percent_on_the_guest": 0}, "lowest_empty_orbital": {"eV": 4.32, "percent_on_the_guest": 2}}, "0": {"nearest_atoms_Å": {"O": [2.46, 2.46, 2.46, 2.49, 2.49, 2.49], "La": [2.91, 2.92, 2.92, 2.96, 2.96, 2.96]}, "largest_move_of_a_host_atom_Å": 0.23, "the_cell's_moment_μB": 1, "moment_on_the_guest_μB": 0.0, "highest_filled_orbital": {"eV": 3.59, "percent_on_the_guest": 0}, "lowest_empty_orbital": {"eV": 4.28, "percent_on_the_guest": 1}}}}, "HSE06": {"moments_and_shares": "Hirshfeld's and Voronoi's, in our DFT code", "by_charge": {"+1": {"is_settled": false, "nearest_atoms_Å": {"O": [2.48, 2.48, 2.48, 2.48, 2.48, 2.49], "La": [2.93, 2.93, 2.93, 2.93, 2.93, 2.93]}, "largest_move_of_a_host_atom_Å": 0.19, "the_cell's_moment_μB": 0, "highest_filled_orbital": {"eV": -0.09, "percent_on_the_guest": 0}, "lowest_empty_orbital": {"eV": 5.36, "percent_on_the_guest": 1}}, "-1": {"is_settled": false, "nearest_atoms_Å": {"O": [2.45, 2.45, 2.46, 2.49, 2.49, 2.49, 2.95], "La": [2.92, 2.92, 2.93, 2.97, 2.97]}, "largest_move_of_a_host_atom_Å": 0.26, "the_cell's_moment_μB": 0, "highest_filled_orbital": {"eV": 4.29, "percent_on_the_guest": 0}, "lowest_empty_orbital": {"eV": 5.42, "percent_on_the_guest": 2}}}}, "DD-RSH-CAM": {"moments_and_shares": "Hirshfeld's and Voronoi's, in our DFT code", "by_charge": {"+1": {"is_settled": false, "nearest_atoms_Å": {"O": [2.48, 2.48, 2.48, 2.48, 2.48, 2.48], "La": [2.93, 2.92, 2.92, 2.93, 2.93, 2.93]}, "largest_move_of_a_host_atom_Å": 0.19, "the_cell's_moment_μB": 0, "highest_filled_orbital": {"eV": -0.1, "percent_on_the_guest": 0}, "lowest_empty_orbital": {"eV": 6.41, "percent_on_the_guest": 1}}, "-1": {"is_settled": false, "nearest_atoms_Å": {"O": [2.45, 2.45, 2.45, 2.49, 2.49, 2.49, 2.94], "La": [2.91, 2.92, 2.92, 2.99, 2.99]}, "largest_move_of_a_host_atom_Å": 0.28, "the_cell's_moment_μB": 0, "highest_filled_orbital": {"eV": 4.57, "percent_on_the_guest": 0}, "lowest_empty_orbital": {"eV": 6.48, "percent_on_the_guest": 2}}}}}, "structure": {"host": {"relaxed_in": "r²SCAN", "relaxed_by": "our DFT code", "cell": {"a": 3.935, "c": 6.127}, "sites": [["La", "2d", "1/3", "2/3", 0.2462], ["O", "1a", 0, 0, 0], ["O", "2d", "1/3", "2/3", 0.6461]], "starting_structure": "a calculated one from the Materials Project"}, "defect_in_r²SCAN": {"supercell_vectors_Å": [[7.871, 0.0, -6.127], [-3.935, 6.816, -6.127], [3.935, 6.816, 6.127]], "the_16_nearest_atoms_from_the_guest_by_charge_Å": {"+1": [["O", 2.0, 1.16, -0.91], ["O", -2.01, 1.14, -0.9], ["O", 0.01, -2.31, -0.9], ["O", -0.01, 2.31, 0.92], ["O", 2.01, -1.15, 0.92], ["O", -1.99, -1.17, 0.93], ["La", -0.01, 2.43, -1.63], ["La", -2.1, -1.22, -1.63], ["La", 2.11, -1.22, -1.63], ["La", 2.1, 1.21, 1.65], ["La", -2.1, 1.21, 1.65], ["La", 0.0, -2.43, 1.65], ["O", -0.01, 0.0, -3.08], ["O", 0.0, 0.0, 3.1], ["O", -0.02, 4.6, -0.91], ["O", -3.98, -2.32, -0.91]], "0": [["O", -2.01, 1.15, -0.85], ["O", 2.0, 1.16, -0.84], ["O", 0.01, -2.32, -0.84], ["O", -0.03, 2.29, 0.98], ["O", -1.97, -1.17, 0.98], ["O", 2.0, -1.12, 0.99], ["La", 2.13, -1.24, -1.56], ["La", -2.14, -1.23, -1.56], ["La", 0.01, 2.46, -1.56], ["La", -2.1, 1.19, 1.71], ["La", 0.02, -2.42, 1.71], ["La", 2.08, 1.23, 1.71], ["O", 0.02, 0.0, -2.98], ["O", 0.0, 0.0, 3.2], ["O", -3.98, -2.33, -0.81], ["O", 4.01, -2.29, -0.81]]}}}, "notes": {"on all the methods": ["Charges from +1 to −1 were calculated, in a supercell of 60 atoms whose images lie 10.0 Å apart. There, at one mean-value k-point, away from Γ, VASP relaxed 45 defect structures with PBEsol, and then, with r²SCAN, the best at each charge that the defect held. A relaxation stops, often at its first step in the second functional, once it is predicted to gain under 4 meV more in the first or 8 meV in the second (16 after its first step), and that gain is counted. One that runs out of steps may have up to 50 meV left. The size correction (after Kumagai and Oba) uses a static permittivity of 26 to 27 by axis. Of the structures in PBEsol, 36 began from random places, at charges of +1, 0 and −1, and seven of these came to no usable end. Where PBEsol left other forms near the best there, the lowest few were relaxed in r²SCAN too. That stage found no clearly lower state that is counted.", "Only its likeliest places and some random ones were calculated, so a lower one may have been missed.", "A guest that takes a host atom's site, and leaves that atom between the others, can count as this defect too, but the search often misses such forms. The values aren't compared with those of the two as separate defects, which may cost less.", "Only the nearest neighbours are listed, so longer bonds may be left out.", "Every value leaves out spin–orbit coupling, which in r²SCAN hardly changes the host's gap.", "The host was relaxed with its symmetry kept. On a coarser k-mesh that both codes took, VASP's gap with the supercell's PAW files differs from our DFT code's in HSE06 by +0.012 eV (+0.2%), and in DD-RSH-CAM by +0.013 eV (+0.2%).", "DD-RSH-CAM's share of exact exchange comes from the electronic permittivity in r²SCAN, and wasn't made self-consistent. Fitted to the screening in the random-phase approximation on r²SCAN's bands, its inverse range is 1.44 Å⁻¹.", "The search can still miss a lower structure. In 91 settled defects of a random sample, twelve further random starting structures at each charge that they held lowered the least energy at some Fermi level by over 0.1 eV in 11, in r²SCAN's first supercell. The median of those falls was 0.4 eV (17% of the gap), and the largest 1.9 eV. Counting unstable charges too, 27 of 424 states fell by over 0.1 eV. This record's values include no such further random structures.", "To scale any error here, 0.1 eV is 1.9% of this crystal's gap in HSE06. The tests and other runs of ours that the methods' notes cite mostly used earlier builds of the programs."], "on r²SCAN": ["Aligned by the mean electrostatic potential, HSE06's valence-band top lies 0.69 eV below r²SCAN's, and its conduction-band bottom 0.35 eV above r²SCAN's, whose gap is 4.24 eV with the supercell's settings. Unless it is said below, a deep level stays put while those edges move, so its depth changes by that edge's shift.", "With r²SCAN, VASP also relaxed the states that are stable or nearly so in a larger supercell, of 120 atoms whose images lie 13.6 Å apart, and corrected them likewise. That changed their energies by −0.11 eV at +1, +0.09 eV at 0 and −0.06 eV at 0 with the electron trapped. The results include those changes, while the structures and the relaxation that follows a capture are the first cell's. Any other charge takes the change of the nearest one that was repeated without a trapped carrier. Counting from the valence-band top, the first cell alone gave (+1/0) at 4.77 eV. A still larger cell might move (+1/0) and the formation energy by up to as much again, either way.", "Where one more hole or electron leaves the structure and the other spins much as they were, the number of such carriers that are taken to move with their band edge grows by at most one, and beyond the stable charges it doesn't fall. ", "At a charge of +1, it has 6 O at 2.49 Å and 6 La at 2.93 Å. At a charge of 0, with one unpaired electron and 66% of the atoms' spin on six La, it has 7 O at 2.46 to 2.98 Å and 6 La at 2.91 to 2.96 Å.", "At a charge of 0 the defect can capture a hole from the valence-band top, which frees 4.96 eV. The atoms then move, by 3.1 amu^½ Å in mass-weighted distance, and give 0.73 eV to phonons, so the emission peaks at 4.24 eV. Of that relaxation, 0.12 eV is the correction for the cell's size, mostly for the ions' polarisation beyond it. The motion and its forces are only those within the cell. By the forces that set off that motion, the phonons' mean energy is 50 meV, and so the Huang–Rhys factor is 14. That makes the band 0.45 eV wide at half its height in the cold, and 0.52 eV at 300 K. The two states' parabolas cross 6.1 eV up, which is the classical barrier to capture without light. Any error in HSE06's gap passes into these energies. Stiff modes rule the phonons' mean energy, so the Huang–Rhys factor is a lower bound. The hole is taken from its band's edge, though by this method it first traps itself in this crystal, by 0.55 eV, which would lower the zero-phonon line by as much. In our tests of an earlier version of this method in GaN, emission peaks were 0.15 to 0.9 eV too low, or 4 to 26% of its gap.", "At a charge of −1 at least one starting structure didn't settle, or moved atoms too far out for this cell, and is left out. Much of the conduction-band bottom lies on La, whose 4f levels r²SCAN misplaces, so the defect's levels are less sure than usual.", "These further numbers aren't settled. A state at a charge of −1 isn't counted, since a carrier is too loosely held for this method to be trusted on its energy. If it is counted, then by r²SCAN's own states, at +1, 0 and −1, (0/−1) lies 0.04 eV below the conduction-band bottom. A carrier in a wide orbital is counted from its band edge there, and moves with it from r²SCAN to HSE06. The energy of so spread an electron depends on the cell. At its one k-point, the perfect crystal's lowest empty level lies 0.12 eV above the conduction-band bottom.", "With the Fermi level less than 0.53 eV above the valence-band top its energy is below zero, so it would form until it had pushed the Fermi level back.", "HSE06 often makes so wide a gap too narrow, by a few tenths of an eV or, in the widest, by over 2 eV, so levels may lie further from one edge or both than is given, and one just inside the true gap may be missed. The edges' error also passes into the formation energies of charged states, and of those with a shallow or localised carrier.", "The chemical potentials rest on energies at 0 K in r²SCAN, by our DFT code, of the elements, the host and any competing phases, each relaxed within its symmetry and searched for lower magnetic states in small cells. Those phases were picked from lists of known and predicted crystals by earlier calculations and learned potentials' estimates, so one may have been missed. Unmeasured cells that seem to be only the host with a little of the guest weren't counted."], "on HSE06": ["Our DFT code then relaxed the perfect cell and four of the defect's structures in HSE06, on the same lattice. The perfect cell's atoms moved by up to 0.01 Å, which gained 0.01 eV, and the defect's structures were given the same moves beforehand. The valence-band top and the gap of 5.23 eV are HSE06's by our DFT code for the crystal's own cell, whose atoms were relaxed likewise, but on a k-mesh and with its symmetry kept. That narrowed the gap by 0.05 eV.", "A charge more negative than 0 would be unusual for this defect, and isn't counted.", "At each structure's end our DFT code searched for a lower electronic state, with the net spin free. The atoms were held in that search, so it can miss a state that is lower only once they have moved. For the states that count it found none more than 0.03 eV lower.", "With r²SCAN, VASP also relaxed the states that are stable or nearly so in a larger supercell, of 120 atoms whose images lie 13.6 Å apart, and corrected them likewise. That changed their energies by −0.11 eV at +1 and +0.09 eV at 0. HSE06 wasn't run in that cell, and its energies at those charges are given the same changes. A still larger cell might move a level by up to as much again, either way. Any other charge takes the change of the nearest one that was repeated without a trapped carrier. Where its own electron is spread and not trapped, that state takes the change of the one without it.", "As the Fermi level rises through the gap, the defect's charge seems to go from +1 to −1. (+1/−1) isn't settled, and came out 4.97 eV above the valence-band top and 0.27 eV below the conduction-band bottom. It takes more than one electron at once, but there the charge 0 lies 0.04 eV higher, so near that a negative U isn't shown.", "Counting from the valence-band top, the study from r²SCAN's energies, in HSE06's gap of 5.28 eV on r²SCAN's structure, has (+1/0) at 4.96 eV.", "At a charge of +1, it has 6 O at 2.48 Å and 6 La at 2.93 Å. At a charge of −1, it has 7 O at 2.45 to 2.95 Å and 6 La at 2.92 to 2.97 Å.", "The defect's own relaxation in HSE06 gained 0.00 eV at +1, 0.01 eV at 0 and 0.03 eV at −1.", "The following capture's numbers are only for information, and aren't settled, since one of its two states isn't counted as stable. At a charge of −1 the defect can capture a hole from the valence-band top, which frees 4.93 eV. The atoms then move, by 2.2 amu^½ Å in mass-weighted distance, and give 0.54 eV to phonons, so the emission peaks at 4.39 eV. Of that relaxation, 0.19 eV is the correction for the cell's size, mostly for the ions' polarisation beyond it. The motion and its forces are only those within the cell. By the forces that set off that motion, the phonons' mean energy is 56 meV, and so the Huang–Rhys factor is 9.7. That makes the band 0.41 eV wide at half its height in the cold, and 0.46 eV at 300 K. The two states' parabolas cross 9.0 eV up, which is the classical barrier to capture without light. Any error in HSE06's gap passes into these energies. This capture is at the level (0/−1), 4.93 eV above the valence-band top and 0.30 eV below the conduction-band bottom. That isn't among the levels above, since the state at a charge of 0 misses being stable by 0.04 eV where it comes nearest. In that state, with one unpaired electron and 71% of the atoms' spin on six La, it has 7 O at 2.46 to 2.98 Å and 6 La at 2.91 to 2.96 Å.", "At a charge of −1 at least one starting structure didn't settle, or moved atoms too far out for this cell, and is left out. Much of the conduction-band bottom lies on La, whose 4f levels r²SCAN misplaces, so the defect's levels are less sure than usual. At a charge of −1 the defect has more electrons than its kind usually holds. The extra electrons may be trapped on the host's atoms beside it, and no run shows whether they would be lower if trapped far away.", "HSE06 often makes so wide a gap too narrow, by a few tenths of an eV or, in the widest, by over 2 eV, so levels may lie further from one edge or both than is given, and one just inside the true gap may be missed."], "on DD-RSH-CAM": ["Our DFT code then relaxed the perfect cell and four of the defect's structures in DD-RSH-CAM, on the same lattice. The perfect cell's atoms moved by up to 0.01 Å, which gained 0.03 eV, and the defect's structures were given the same moves beforehand. The valence-band top and the gap of 6.23 eV are DD-RSH-CAM's by our DFT code for the crystal's own cell, whose atoms were relaxed likewise, but on a k-mesh and with its symmetry kept. That narrowed the gap by 0.07 eV. DD-RSH-CAM's share of exact exchange falls from 100% at short range to 22% at long range, which is the inverse of the crystal's electronic permittivity, and is half way between at 0.3 Å.", "A charge more negative than 0 would be unusual for this defect, and isn't counted.", "At each structure's end our DFT code searched for a lower electronic state, with the net spin free. The atoms were held in that search, so it can miss a state that is lower only once they have moved. For the states that count it found none more than 0.03 eV lower.", "With r²SCAN, VASP also relaxed the states that are stable or nearly so in a larger supercell, of 120 atoms whose images lie 13.6 Å apart, and corrected them likewise. That changed their energies by −0.11 eV at +1 and +0.09 eV at 0. DD-RSH-CAM wasn't run in that cell, and its energies at those charges are given the same changes. A still larger cell might move a level by up to as much again, either way. Any other charge takes the change of the nearest one that was repeated without a trapped carrier. Where its own electron is spread and not trapped, that state takes the change of the one without it.", "As the Fermi level rises through the gap, the defect's charge seems to go from +1 to −1. (+1/−1) isn't settled, and came out 5.65 eV above the valence-band top and 0.59 eV below the conduction-band bottom. It takes more than one electron at once, but there the charge 0 lies 0.05 eV higher, so near that a negative U isn't shown.", "Counting from the valence-band top, the study from r²SCAN's energies, in HSE06's gap of 5.3 eV, has (+1/0) at 4.96 eV. That puts (+1/0) 0.32 eV below HSE06's conduction-band bottom.", "At a charge of +1, it has 6 O at 2.48 Å and 6 La at 2.93 Å. At a charge of −1, it has 7 O at 2.45 to 2.94 Å and 5 La at 2.91 to 2.99 Å.", "The defect's own relaxation in DD-RSH-CAM gained 0.01 eV at +1, 0.01 eV at 0 and 0.06 eV at −1.", "The following capture's numbers are only for information, and aren't settled, since one of its two states isn't counted as stable. At a charge of −1 the defect can capture a hole from the valence-band top, which frees 5.60 eV. The atoms then move, by 3.0 amu^½ Å in mass-weighted distance, and give 0.63 eV to phonons, so the emission peaks at 4.97 eV. Of that relaxation, 0.18 eV is the correction for the cell's size, mostly for the ions' polarisation beyond it. The motion and its forces are only those within the cell. By the forces that set off that motion, the phonons' mean energy is 55 meV, and so the Huang–Rhys factor is 11. That makes the band 0.44 eV wide at half its height in the cold, and 0.49 eV at 300 K. The two states' parabolas cross 9.9 eV up, which is the classical barrier to capture without light. Any error in DD-RSH-CAM's gap passes into these energies. This capture is at the level (0/−1), 5.60 eV above the valence-band top and 0.63 eV below the conduction-band bottom. That isn't among the levels above, since the state at a charge of 0 misses being stable by 0.05 eV where it comes nearest. In that state, with one unpaired electron and 70% of the atoms' spin on six La, it has 7 O at 2.46 to 2.99 Å and 6 La at 2.91 to 2.96 Å.", "At a charge of −1 at least one starting structure didn't settle, or moved atoms too far out for this cell, and is left out. Much of the conduction-band bottom lies on La, whose 4f levels r²SCAN misplaces, so the defect's levels are less sure than usual. At a charge of −1 the defect has more electrons than its kind usually holds. The extra electrons may be trapped on the host's atoms beside it, and no run shows whether they would be lower if trapped far away.", "In our tests on oxides of Zn, Cd or main-group metals, DD-RSH-CAM's gap was usually wider than the measured one, in nine of them by 0.7 eV on average. So this gap may be too wide, and levels may lie nearer one edge or both than is given."]}, "run_times": ["HSE06 single point, with a search for lower states, in our DFT code, 2 runs (60 to 61 atoms): 292 to 315 s each on 8 vCPUs (AMD EPYC).", "HSE06 relaxation, with a search for lower states, in our DFT code, 5 runs (60 to 61 atoms): 194 to 1,958 s each on 8 vCPUs (AMD EPYC, Intel Xeon).", "HSE06 band edges of the host in our DFT code (5 atoms): 12 s on 16 vCPUs (AMD EPYC).", "HSE06 relaxation of the host's own cell in our DFT code (5 atoms): 23 s on 8 vCPUs (AMD EPYC).", "HSE06 band edges of the host in our DFT code (5 atoms): 26 s on 8 vCPUs (AMD EPYC).", "DD-RSH-CAM single point, with a search for lower states, in our DFT code, 2 runs (60 to 61 atoms): 382 to 641 s each on 8 vCPUs (AMD EPYC, Intel Xeon).", "DD-RSH-CAM relaxation, with a search for lower states, in our DFT code, 5 runs (60 to 61 atoms): 399 to 3,218 s each on 8 vCPUs (AMD EPYC, Intel Xeon).", "DD-RSH-CAM band edges of the host in our DFT code (5 atoms): 14 s on 16 vCPUs (AMD EPYC).", "DD-RSH-CAM relaxation of the host's own cell in our DFT code (5 atoms): 40 s on 8 vCPUs (Intel Xeon).", "DD-RSH-CAM band edges of the host in our DFT code (5 atoms): 98 s on 8 vCPUs (Intel Xeon).", "HSE06 single point of a reference in our DFT code (1 atoms): 16 s on 8 vCPUs (AMD EPYC).", "r²SCAN single point, with a search for lower states, in our DFT code, 3 runs (60 to 61 atoms): 45 to 322 s each on 8 vCPUs (AMD EPYC, Intel Xeon).", "r²SCAN single point of a reference in our DFT code (1 atoms): 4 s on 8 vCPUs (AMD EPYC)."]}